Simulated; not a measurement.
{"formula": "MoMn4Ru", "space_group": "F-43m", "property": "electric field gradients and quadrupole couplings", "method": {"name": "r²SCAN", "program": "dft", "known_error": "In our tests on 74 crystals, none a known magnet or with a U, 83 quadrupole couplings lay typically 10% from the measured ones, but small ones can be far off, and in four salts with nearly degenerate d orbitals Fe's Mössbauer splittings were mostly 1.6 to 3 times too large."}, "notes": ["The gradients are for atoms at rest. Vzz is the tensor's principal value of largest size. A coupling is the size of eQVzz/h, for the isotope's tabulated quadrupole moment Q (Stone, IAEA, INDC(NDS)-0833, 2021).", "The gradients are those of the magnetic state, whose order, uneven filling of the orbitals or slight distortion can give a site a gradient or an asymmetry that the structure's symmetry forbids. Where it makes a site's atoms differ, the largest is given. An NQR line leaves out the hyperfine field of that order, which would split it.", "The remaining notes are on the crystal's structure and ground state.", "r²SCAN can give a metal moments that are too large, or that the real one lacks, and can choose the wrong order."], "caution": "Some of these results are doubtful; see the notes after them.", "values": {"sites": {"Mo": {"Vzz_1e21_V_per_m2": -3.24, "asymmetry": 0.08, "isotope": "95Mo", "quadrupole_coupling_size_MHz": 1.73, "highest_NQR_line_MHz": 0.517}, "Mn": {"Vzz_1e21_V_per_m2": 0.95, "asymmetry": 0.94, "Vzz_axis": "at 80° to its shortest bond (to Mn)", "isotope": "55Mn", "quadrupole_coupling_size_MHz": 7.61, "highest_NQR_line_MHz": 2.03}, "Ru": {"Vzz_1e21_V_per_m2": -2.43, "asymmetry": 0.86, "isotope": "101Ru", "quadrupole_coupling_size_MHz": 27.1, "highest_NQR_line_MHz": 7.33}}}, "structure": {"cell": {"a": 6.825}, "sites": [["Mo", "4a", 0, 0, 0], ["Mn", "16e", 0.6245, 0.6245, 0.6245], ["Ru", "4c", 0.25, 0.25, 0.25]], "relaxed_in": "r²SCAN", "starting_structure": "a calculated one from the Alexandria database"}, "ground_state": {"method": "r²SCAN", "program": "dft", "energy_above_hull_meV_per_atom": 235, "magnetic_order": "antiferromagnetic"}, "notes_on_the_results": {"notes": ["By Löwdin's projections, Mn's d orbitals hold 5.73 electrons, and dxy + dx²−y² − (dxz + dyz)/2 − dz² is +0.04, with z along the axis of Vzz. These counts move charge from anions to cations, so they compare only between sites with like neighbours, and to about 0.03 electron. A positive imbalance makes Vzz more positive, but uneven p orbitals, which aren't counted, often outweigh it.", "At Mo and Ru, a coarser mesh of k-points may change the gradient by up to a quarter, or by 0.04 × 10²¹ V/m² where it is small.", "Where the asymmetry is near 1, Vzz's sign and axis say little.", "The remaining notes are on the crystal's structure and ground state.", "In its magnetic order, a distortion strains the crystal by up to 0.8% and shifts atoms by up to 0.07 Å, which is averaged out in the structure that is given."]}, "run_times": {"this_property": ["r²SCAN single point with electric field gradients, 2 runs (12 atoms, spin-polarised): 36 s (500 k-points) and 64 s (1,176 k-points) on 16 vCPUs (AMD EPYC).", "r²SCAN single point (12 atoms, 500 k-points, spin-polarised): 38 s on 16 vCPUs (AMD EPYC).", "Together these used 37 vCPU-minutes."]}}